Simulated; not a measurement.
{"formula": "LiPb2SbS4", "space_group": "Imma", "property": "relaxed structure and formation energy", "method": {"name": "r²SCAN", "program": "dft", "known_error": "On compounds other than oxides and halides in our tests, it missed measured formation enthalpies by 0.06 eV per atom and volumes by 1.6% on average. Its competing phases and elements may have used any of our builds. Put on one zero, their energies agreed within 0.13 meV per atom in nine of ten, but about one magnetic run in fifty ended in another state."}, "notes": ["A learned potential took the relaxation's first steps, and DFT finished it. No distortion of lower symmetry was looked for, except any that an order of spins or orbitals brings, so the crystal may be unstable against one.", "The values with spin–orbit coupling rest on a further run, with no atom moved. All the others leave it out. In our tests on four compounds of Pb, formation energies lay 0.12 eV per atom below measured enthalpies on average without the coupling, and 0.03 below with it.", "The hull is built from a list of measured and predicted phases of these elements, in the same method. Most of those were relaxed by a learned potential and then loosely by DFT, which in a few left the potential's cell as it was.", "Without spin–orbit coupling, which lowers free atoms of Tl, Pb, Bi and Po, the cohesive energy is too high.", "A label such as Pb1 counts that element's sites, in the structure's order.", "The formation energy is relative to bcc Li, fcc Pb, rhombohedral Sb and orthorhombic S₈.", "Our list of phases has no other structure of this formula, so none was compared.", "Its two gaps alone don't show whether spin–orbit coupling has inverted the bands."], "caution": "Some of these results are doubtful; see the notes after them.", "values": {"formation_energy_eV_per_atom": -0.667, "energy_above_hull_meV_per_atom": 59, "cohesive_energy_eV_per_atom": 3.36, "band_gap_eV": 0.0, "states_at_fermi_level_per_eV_per_atom": 0.003, "unenhanced_sommerfeld_coefficient_mJ_per_K2_per_mol_of_atoms": 0.006, "density_g_per_cm3": 5.96, "volume_Å3_per_atom": 23.37, "magnetic_order": "none", "formation_energy_with_spin_orbit_eV_per_atom": -0.607, "band_gap_with_spin_orbit_eV": 0.29, "dimensions_of_bonding": 3, "is_polar": false, "nearest_neighbours_Å": {"Li–S": 2.7, "Sb–S": 2.74, "Pb–S": 2.93}, "neighbours": {"Li": "6 S (2 at 2.70 and 4 at 2.80 Å) [LiS₆ octahedron, angles 86 to 94°]", "Pb1": "6 S (4 at 2.96 and 2 at 2.97 Å) [PbS₆ octahedron, angles 86 to 94°]", "Pb2": "6 S (2 at 2.93 and 4 at 2.97 Å) [PbS₆ octahedron, angles 86 to 94°]", "Sb": "6 S (2 at 2.74 and 4 at 2.79 Å) [SbS₆ octahedron, angles 86 to 94°]", "S1": "1 Li at 2.70 Å, 2 Sb at 2.79 Å and 3 Pb at 2.97 Å", "S2": "1 Sb at 2.74 Å, 2 Li at 2.80 Å and 3 Pb (1 at 2.93 and 2 at 2.96 Å)"}, "lowest_mixture_of_other_formulas": [{"formula": "PbS", "space_group": "Fm-3m", "share_of_atoms": 0.5, "formation_energy_eV_per_atom": -0.666, "structure_is_from": "the Materials Project"}, {"formula": "LiSbS2", "space_group": "Pnma", "share_of_atoms": 0.5, "formation_energy_eV_per_atom": -0.787, "structure_is_from": "our own calculations"}], "energy_above_that_mixture_meV_per_atom": 59}, "structure": {"cell": {"a": 8.072, "b": 8.182, "c": 11.323}, "sites": [["Li", "4a", 0, 0, 0], ["Pb", "4b", 0, 0, 0.5], ["Pb", "4c", 0.25, 0.25, 0.25], ["Sb", "4d", 0.25, 0.25, 0.75], ["S", "8h", 0, 0.0153, 0.7617], ["S", "8i", 0.2359, 0.25, 0.9915]], "relaxed_in": "r²SCAN", "before_relaxation": {"source": "a calculated one from the Alexandria database", "space_group": "Imma", "cell": {"a": 8.1, "b": 8.217, "c": 11.362}, "sites": [["Li", "4a", 0, 0, 0], ["Pb", "4b", 0, 0, 0.5], ["Pb", "4c", 0.25, 0.25, 0.25], ["Sb", "4d", 0.25, 0.25, 0.75], ["S", "8h", 0, 0.0156, 0.7622], ["S", "8i", 0.2351, 0.25, 0.9913]]}}, "notes_on_the_results": {"notes": ["The states at the Fermi level are averaged over about 0.1 eV. The mesh of k-points doesn't resolve so few, so they and the Sommerfeld coefficient are only rough.", "Through its 6 S, Li shares edges with 2 Li, 6 Pb and 4 Sb, and corners with 6 Pb. Through its 6 S, Pb1 shares edges with 2 Li, 6 Pb and 4 Sb, and corners with 6 Li. Through its 6 S, Pb2 shares edges with 4 Li, 6 Pb and 2 Sb, and corners with 6 Sb. Through its 6 S, Sb shares edges with 4 Li, 6 Pb and 2 Sb, and corners with 6 Pb.", "No moments survive from a start with parallel spins.", "It has no gap, as the valence and conduction bands overlap, by at least 0.04 eV.", "Its bands, in r²SCAN, touch or overlap only slightly, and that functional can close a real gap."]}, "run_times": {"relaxation_and_ground_state": ["The learned potential PET-MAD, first guess at the structure, which DFT may not use (16 atoms): 14 s on 4 vCPUs (Intel Xeon).", "r²SCAN single point, 2 runs (16 atoms): 15 s (108 k-points, light settings) and 18 s (3×3×3 k-mesh, spin-polarised) on 4 vCPUs (Intel Xeon).", "r²SCAN single point, 2 runs (16 atoms): 11 s (108 k-points, spin-polarised, light settings) and 16 s (6×6×6 k-mesh) on 16 vCPUs (Intel Xeon).", "r²SCAN relaxation (16 atoms, 5×5×5 k-mesh, 5 steps): 16 s on 16 vCPUs (Intel Xeon).", "r²SCAN single point with band energies, 4 runs (16 atoms, 5×5×5 k-mesh): from 4 s (bands at 11 k-points) to 31 s (bands at 348 k-points) on 16 vCPUs, summing to 48 s.", "r²SCAN single point with density of states (16 atoms, 4×4×4 k-mesh, 8×8×8 k-mesh for the density of states): 12 s on 16 vCPUs (Intel Xeon).", "r²SCAN+SOC single point with density of states (16 atoms, 4×4×4 k-mesh, 8×8×8 k-mesh for the density of states): 59 s on 16 vCPUs (Intel Xeon).", "r²SCAN+SOC single point with band energies, 2 runs (16 atoms, 4×4×4 k-mesh): 21 s (bands at 13 k-points) and 28 s (with a search for the band edges over many further k-points) on 16 vCPUs (Intel Xeon).", "Together these used 59 vCPU-minutes."]}}